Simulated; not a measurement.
{"formula": "ThOTe", "space_group": "P4/nmm", "property": "the gap and the moments in a hybrid functional", "method": {"name": "a hybrid functional, starting from the crystal as relaxed in r²SCAN", "program": "dft", "settings": {"hybrid": "r2SCANh"}, "run_in": "r²SCANh", "as_run": ["The DFT code calculated the crystal as relaxed in r²SCAN, with no atom moved, in r²SCANh, which has 10% exact exchange at every range, with the rest of exchange and correlation from r²SCAN."], "in_general": "Bands and any moments are made self-consistent in the hybrid from the ground state's magnetic order, with atoms held and without spin–orbit coupling. The less a crystal screens, the more exact exchange it needs. In our tests against 125 nonmagnetic solids' measured gaps, HSE06 was mostly nearer where PBE0 gave under 5 eV, which averaged 0.5 too wide. PBE0 was nearer above. Beyond 6.5 eV both fell short. The DFT code gives the levels and the moments, and our own scripts find the band edges among them.", "caveats": ["Spin–orbit coupling, which is left out, may narrow this gap. In our tests on 257 tellurides, pooled over methods from PBE and r²SCAN to hybrids and G₀W₀, it took 0.2 eV off the gap in the median, and up to 0.6."]}, "notes": ["The DFT code calculated the crystal as relaxed in r²SCAN, with no atom moved, in r²SCANh, which has 10% exact exchange at every range, with the rest of exchange and correlation from r²SCAN."], "values": {"band_gap_by_r²SCANh_in_eV": 1.59}, "structure": {"origin_choice": 2, "cell": {"a": 4.041, "c": 8.969}, "sites": [["Th", "2c", 0.25, 0.25, 0.1466], ["O", "2a", 0.75, 0.25, 0], ["Te", "2c", 0.25, 0.25, 0.6724]], "relaxed_in": "r²SCAN", "starting_structure": "a measured one from the Crystallography Open Database"}, "notes_on_the_results": {"notes": ["Band gap (r²SCANh): 1.59 eV, direct, at Γ. Spin–orbit coupling, which is left out, may narrow this gap. In our tests on 257 tellurides, pooled over methods from PBE and r²SCAN to hybrids and G₀W₀, it took 0.2 eV off the gap in the median, and up to 0.6. r²SCAN's own gap is 1.10 eV, and direct."]}, "run_times": {"this_calculation": ["r²SCANh single point with band energies (6 atoms, 147 k-points, bands at 1 k-point): 17 s on 16 vCPUs (AMD EPYC)."]}}